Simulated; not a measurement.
{"formula": "MnRuRhSb", "space_group": "F-43m", "property": "vacancy", "of": {"defect": "Ru vacancy", "charge": 0}, "method": {"name": "r²SCAN supercell, relaxed in a fixed cell", "program": "dft", "known_error": "In 25 pure metals the vacancy's energy was 0.3 eV from the measured one on average and up to 1.1 eV off; no alloy or metallic compound was checked, and of magnetic compounds only two oxides, whose O vacancies were 0.3 and 0.9 eV too high."}, "notes": ["It is in a ferromagnetic supercell of 64 atoms that repeats every 10.8 Å.", "The values leave out spin–orbit coupling.", "The remaining notes are on the crystal's structure and ground state.", "r²SCAN can give a metal moments that are too large, or that the real one lacks, and can choose the wrong order."], "structure": {"cell": {"a": 6.238}, "sites": [["Mn", "4a", 0, 0, 0], ["Ru", "4c", 0.25, 0.25, 0.25], ["Rh", "4d", 0.75, 0.75, 0.75], ["Sb", "4b", 0.5, 0.5, 0.5]], "relaxed_in": "r²SCAN", "starting_structure": "a calculated one from the Alexandria database"}, "values": {"formation_energy_with_its_atom_put_in_its_element_eV": -0.14, "the_same_with_no_atom_moved_eV": 0.07, "element_as": "hcp Ru (space group P6_3/mmc)", "change_of_net_moment_muB": -1.9}, "ground_state": {"method": "r²SCAN", "program": "dft", "energy_above_hull_meV_per_atom": 16, "magnetic_order": "ferromagnetic"}, "notes_on_the_results": {"notes": ["Since its energy is below zero, the perfect crystal would give up some Ru to the element.", "Relaxing moves the nearest atoms: 4 Mn by 0.07 Å inwards; 4 Sb by 0.07 Å inwards; 6 Rh by 0.02 Å outwards.", "A learned potential (PET-OMat) gave DFT its first guess, and found no other low minimum by pushing the atoms around this vacancy."]}, "run_times": {"this_property": ["The learned potential PET-OMat, relaxations of a supercell with a vacancy (63 atoms, 1 defect position): 29 s on 16 vCPUs (Intel Xeon).", "r²SCAN relaxation in a fixed cell, 2 runs (3×3×3 k-mesh, spin-polarised): 95 s (64 atoms, 3 steps) and 2.0 min (63 atoms, 4 steps) on 16 vCPUs (Intel Xeon).", "r²SCAN single point, 2 runs (4 atoms, spin-polarised): 10 s (432 k-points) and 12 s (3,456 k-points) on 4 vCPUs.", "r²SCAN single point, 2 runs (63 atoms, spin-polarised): 31 s (3×3×3 k-mesh) and 6.3 min (6×6×6 k-mesh) on 16 vCPUs.", "Together these used 2.9 vCPU-hours.", "Its runs, timed or not, include those on the perfect crystal, but not any shared ones behind its element's energy."]}}